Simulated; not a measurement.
{"material": "amorphous Zr₂Al₂O₇", "defect": "Mn in place of Zr", "method": "These results are calculated by density functional theory, in the hybrid HSE06 unless a key names another functional. The film is modelled by 6 periodic cells, with no surface, which were chosen from 8 for a low energy and a wide gap. First the learned potential PET-MAD-S 1.6 quenched them from the melt at about 60 K/ps, with springs to keep hot anions from pairing. r²SCAN then aged each by keeping whichever of over 100 local disturbances lowered it, and r²SCAN+rVV10 relaxed it to zero stress. Plain r²SCAN then relaxed its atoms once more. Each site is a random Zr atom of a cell. The film only relaxes about the defect, and isn't melted or annealed with it, so an impurity that was there during growth may be bonded otherwise. Our plane-wave PAW DFT code relaxed each charge at fixed volume and spin, first in r²SCAN (500 eV) from distorted starts and from the neighbouring charges' structures, and then in HSE06 (450 eV) from the best of those, at Γ. Spin–orbit coupling and zero-point motion are left out. Charged cells have Kumagai and Oba's correction, and vertical levels that of Gake et al., both in our own code, with the film's dielectric constants from perturbation theory in r²SCAN, at Γ in one to three of its cells.", "known_error": "In our tests, mostly on vacancies, H and main-group guests in oxides and nitrides, a site's thermodynamic level in HSE06 moved by 0.05 eV in VASP at the same structures (root mean square), by 0.2 in a cell four times as large, and by 0.2 with 60% more starts, which moved a mean of six sites by 0.1. Most hardly moved, and a few by 1 eV or more. Those starts moved HSE06's vertical levels by 0.4 eV, and formation energies in both HSE06 and r²SCAN by 0.2, apart from two sites in Si₃N₄. Where we compared them, HSE06's gaps of such cells lay from about 1.5 eV under measured ones (SiO₂ and AlN) to about 1 over (Nb₂O₅), so whether a level near an edge is in a real film's gap isn't settled.", "check_against_measurements": "In HSE06, eleven vertical levels in amorphous oxides were 0.9 eV from measured absorption, photoemission and detrapping energies (root mean square), which misses our bar of 0.6, though an absorption also has the attraction that these leave out. The error in a change was 1.2 eV, against 2.1 for predicting none. HSE06's thermodynamic levels in two silicate glasses failed against redox potentials in melts: under 80% of pairs were in order, and changes were worse than predicting none. A melt compensates each charge and these cells don't, and the errors follow the defect's charge, by about 1 eV for each unit.", "definitions": "A level is the Fermi level at which two relaxed charges are equal in energy, whatever barrier lies between them. A vertical level keeps the atoms of its first charge, and has no attraction between electron and hole. Each method's edges are its own highest filled and lowest empty levels of the same cell with nothing added. They can be tail states, and they and the film's own traps can lie on the miscoordinated atoms that a fast quench leaves. U is the level at which a charge gains an electron less that at which it loses one. It is given only at sites where every carrier is on or beside the defect, and the spin on the Mn changes in both steps with no bond between anions made or broken, so its mean needn't be the difference of the mean levels. A carrier counts as spread if under about half of it lies in a sphere of 15 atoms' volume. So small a cell can't hold a shallow, hydrogen-like state. A state with no unpaired electron is spin-restricted. Each method has its own state of each charge, which is the lowest that it found, except that one with a spread carrier has to be 0.7 eV lower to count, and one with a carrier trapped elsewhere 0.5 eV. Charges that weren't tried can be lower, as the film itself can trap further carriers. A bond is any contact within 0.45 Å of the covalent radii's sum that no third atom bridges at over 80°. Formation energies have the Fermi level at the method's own valence edge, and exchange atoms with δ-Mn and ω-Zr. They leave out what the glass itself gained, where undoing the defect shows a gain. If the Mn held all the change, its formal valence would be the charge plus 4. An atom's spin or share is that in its Voronoi cell.", "charges_tried": ["+1", "0", "−1", "−2"], "site": "3 of 6", "place_angstrom": [5.37, 7.84, 5.46], "bonds_of_the_Zr_that_was_there_in_r2scan": "O at 2.05, O at 2.07, O at 2.10, O at 2.10, O at 2.16, O at 2.33, O at 2.40 Å", "the_host_cells_atoms_by_number_of_bonds_in_r2scan": {"Al": {"4": 6, "5": 11, "6": 3}, "O": {"2": 1, "3": 41, "4": 27, "5": 1}, "Zr": {"6": 5, "7": 9, "8": 6}}, "structure_before_relaxing_made_from_the_r2scan_host": {"lattice_angstrom": [[10.714, -0.112, -0.117], [-0.111, 10.955, 0.181], [-0.117, 0.184, 10.579]], "positions_angstrom": {"Al1": [8.22, 5.97, 4.53], "Al2": [-0.12, 9.54, 8.45], "Al3": [1.67, 11.92, 8.99], "Al4": [3.03, 5.37, 9.95], "Al5": [2.36, 6.04, 5.57], "Al6": [3.88, 1.42, 3.73], "Al7": [2.24, 8.37, 7.06], "Al8": [3.09, 9.42, 4.25], "Al9": [5.32, 5.04, 1.35], "Al10": [0.44, 10.5, 5.94], "Al11": [8.19, 6.18, 1.5], "Al12": [6.21, 10.92, 4.42], "Al13": [10.07, 7.25, 6.2], "Al14": [9.05, 4.87, 7.51], "Al15": [2.43, 8.72, 9.98], "Al16": [0.48, 9.7, 2.77], "Al17": [6.4, 0.67, 9.99], "Al18": [9.58, 0.92, 4.0], "Al19": [8.04, 8.99, 10.18], "Al20": [10.27, 1.46, 7.39], "O21": [3.46, 7.43, 6.14], "O22": [1.35, 4.75, 6.34], "O23": [5.18, 2.95, 7.46], "O24": [4.55, 4.38, 10.53], "O25": [7.58, 3.0, 1.59], "O26": [10.49, 10.19, 4.18], "O27": [0.03, 1.33, 9.42], "O28": [7.52, 8.66, 8.51], "O29": [3.18, 10.85, 3.2], "O30": [9.52, 5.05, 0.88], "O31": [9.71, 9.64, 9.77], "O32": [1.08, 7.31, 6.11], "O33": [3.54, 7.08, 9.63], "O34": [7.69, 10.77, 10.78], "O35": [8.66, 0.64, 7.5], "O36": [5.28, 4.23, 2.88], "O37": [8.04, 10.95, 4.48], "O38": [4.25, 8.09, 3.63], "O39": [9.62, 4.55, 9.16], "O40": [3.62, 9.01, 1.01], "O41": [9.45, 2.41, 0.06], "O42": [1.24, 5.3, 9.75], "O43": [9.86, 9.13, 6.68], "O44": [9.32, 5.28, 5.77], "O45": [4.66, 10.03, 5.07], "O46": [3.22, 2.28, 2.34], "O47": [9.79, 1.19, 2.27], "O48": [10.56, 1.17, 5.52], "O49": [6.85, 3.41, 5.56], "O50": [5.54, 9.14, 7.09], "O51": [0.85, 3.25, 1.36], "O52": [8.86, 7.26, 0.18], "O53": [2.43, 5.87, 3.78], "O54": [8.99, 2.66, 4.07], "O55": [9.31, 3.02, 7.04], "O56": [4.94, 0.8, 0.14], "O57": [1.74, 8.62, 3.27], "O58": [7.41, 7.53, 2.46], "O59": [2.77, 5.2, 1.28], "O60": [2.07, 10.51, 10.01], "O61": [8.18, 5.06, 3.06], "O62": [6.55, 6.13, 5.12], "O63": [6.73, 2.38, 9.48], "O64": [6.9, 5.35, 0.56], "O65": [1.14, 8.31, 8.6], "O66": [1.11, 2.54, 7.71], "O67": [3.78, 1.5, 5.49], "O68": [9.22, 7.45, 4.58], "O69": [6.28, -2.27, 10.36], "O70": [6.42, 0.61, 5.99], "O71": [7.17, 8.8, 5.33], "O72": [0.19, 4.42, 3.54], "O73": [3.35, 1.3, 7.99], "O74": [9.58, 9.36, 1.94], "O75": [1.88, 2.93, 4.71], "O76": [3.47, 9.21, 8.28], "O77": [1.38, 7.54, 0.54], "O78": [9.65, 6.64, 7.86], "O79": [4.77, 6.65, 1.66], "O80": [1.06, -0.05, 1.41], "O81": [2.39, 2.13, 10.19], "O82": [5.61, 6.62, 7.51], "O83": [6.43, 9.87, 2.97], "O84": [0.66, 10.96, 7.73], "O85": [7.36, 4.45, 8.02], "O86": [3.86, 4.81, 5.86], "O87": [3.2, 4.16, 8.53], "O88": [5.94, 11.2, 8.5], "O89": [2.13, 9.81, 5.86], "O90": [5.67, 1.46, 3.52], "Zr91": [3.04, 0.32, 0.98], "Zr92": [10.71, 3.5, 5.26], "Zr93": [9.77, 0.45, 11.0], "Zr94": [5.72, 4.83, 6.61], "Zr95": [4.5, 0.0, 6.83], "Zr96": [7.2, 2.18, 7.24], "Zr97": [2.76, 7.1, 2.16], "Zr98": [7.54, 9.91, 7.02], "Zr99": [5.23, 8.06, 8.8], "Zr100": [9.63, 3.32, 2.13], "Zr101": [2.14, 3.94, 2.8], "Zr102": [8.36, 9.04, 3.54], "Zr103": [10.45, 6.58, 9.86], "Zr104": [5.53, 8.5, 1.83], "Zr105": [7.83, 4.01, 10.19], "Zr106": [4.36, 2.7, 9.4], "Zr107": [0.49, 3.38, 9.95], "Zr108": [6.79, 3.18, 3.46], "Zr109": [2.87, 3.12, 6.61], "Mn110": [5.37, 7.84, 5.46]}}, "gap_in_hse06_ev": 5.06, "gap_in_r2scan_ev": 3.94, "levels": [{"charges": "+1/0", "above_valence_edge_in_hse06_ev": 1.04, "below_conduction_edge_in_hse06_ev": 4.02, "above_valence_edge_in_r2scan_ev": 0.32, "notes_on_hse06": ["Here a carrier lies mainly on the film's atoms beyond the defect's first neighbours at charge +1, in a trap that the film has anyway or that the defect made."]}, {"charges": "0/−1", "above_valence_edge_in_hse06_ev": 1.43, "below_conduction_edge_in_hse06_ev": 3.63, "above_valence_edge_in_r2scan_ev": 1.31}, {"charges": "−1/−2", "above_valence_edge_in_hse06_ev": 2.57, "below_conduction_edge_in_hse06_ev": 2.5, "above_valence_edge_in_r2scan_ev": 2.25}], "vertical_levels": [{"from_charge": "0", "to_charge": "−1", "above_valence_edge_in_hse06_ev": 3.09, "below_conduction_edge_in_hse06_ev": 1.97}, {"from_charge": "−1", "to_charge": "0", "above_valence_edge_in_hse06_ev": -0.01, "below_conduction_edge_in_hse06_ev": 5.07, "notes_on_hse06": ["Here it lies within the valence band."]}, {"from_charge": "−1", "to_charge": "−2", "above_valence_edge_in_hse06_ev": 4.3, "below_conduction_edge_in_hse06_ev": 0.77}, {"from_charge": "−2", "to_charge": "−1", "above_valence_edge_in_hse06_ev": 0.91, "below_conduction_edge_in_hse06_ev": 4.15}], "u_by_charge_in_hse06_ev": {"−1": 1.13}, "states_in_hse06": [{"charge": "+1", "unpaired_electrons": 2, "carriers": "some trapped elsewhere in the film", "lowest_of_the_charges_tried_at_fermi_levels": "below 1.04 eV", "formation_energy_in_r2scan_ev": 5.15, "correction_included_in_hse06_ev": 0.01, "bonds_of_the_added_Mn": "O at 1.82, O at 1.83, O at 1.91, O at 1.93, O at 1.99, O at 2.08 Å", "atoms_with_most_spin": [{"atom": "Mn110", "spin": 2.99}, {"atom": "O22", "spin": -0.51, "from_the_added_atom_angstrom": 5.3, "bonds": "Al at 1.86, Zr at 2.08, Zr at 2.31 Å"}, {"atom": "O75", "spin": -0.48, "from_the_added_atom_angstrom": 6.1, "bonds": "Zr at 2.11, Zr at 2.13, Zr at 2.31 Å"}], "other_minima": [{"uncorrected_energy_over_this_in_hse06_ev": 0.0, "unpaired_electrons": 4}], "unpaired_electrons_tried_in_either_method": [0, 2, 4], "starts": {"HSE06": 4, "r²SCAN": 18}, "largest_force_ev_per_angstrom": 0.01, "relaxed_positions_of_atoms_that_moved_over_0.15_angstrom": {"Al1": [8.05, 6.09, 4.64], "Al5": [2.49, 6.06, 5.49], "O21": [3.6, 7.48, 6.02], "O22": [1.37, 4.73, 6.17], "O46": [3.15, 2.32, 2.54], "O49": [6.82, 3.57, 5.57], "O50": [5.62, 8.89, 7.01], "O61": [8.04, 5.14, 3.18], "O62": [6.42, 6.45, 5.39], "O68": [9.11, 7.53, 4.7], "O71": [6.89, 9.02, 5.12], "O75": [1.85, 3.14, 4.88], "O82": [5.55, 6.31, 8.18], "O83": [6.5, 9.99, 2.85], "O88": [5.85, 10.89, 8.56], "Zr92": [10.54, 3.51, 5.23], "Zr94": [5.66, 5.03, 6.72], "Zr96": [7.19, 2.31, 7.16], "Mn110": [5.28, 8.18, 5.37]}}, {"charge": "0", "unpaired_electrons": 3, "carriers": "on or beside the defect", "lowest_of_the_charges_tried_at_fermi_levels": "above 1.04 eV and below 1.43 eV", "formation_energy_in_r2scan_ev": 5.47, "bonds_of_the_added_Mn": "O at 1.81, O at 1.84, O at 1.91, O at 1.94, O at 1.99, O at 2.07 Å", "atoms_with_most_spin": [{"atom": "Mn110", "spin": 2.99}], "unpaired_electrons_tried_in_either_method": [1, 3], "starts": {"HSE06": 1, "r²SCAN": 10}, "largest_force_ev_per_angstrom": 0.037, "relaxed_positions_of_atoms_that_moved_over_0.15_angstrom": {"Al1": [8.04, 6.1, 4.65], "O21": [3.58, 7.47, 6.04], "O49": [6.83, 3.59, 5.56], "O50": [5.63, 8.88, 7.01], "O61": [8.03, 5.15, 3.18], "O62": [6.4, 6.45, 5.39], "O68": [9.09, 7.56, 4.68], "O71": [6.87, 9.03, 5.11], "O82": [5.54, 6.32, 8.18], "O83": [6.47, 10.0, 2.85], "O88": [5.85, 10.88, 8.56], "Zr94": [5.64, 5.03, 6.72], "Zr96": [7.22, 2.34, 7.15], "Mn110": [5.26, 8.18, 5.38]}}, {"charge": "−1", "unpaired_electrons": 4, "carriers": "on or beside the defect", "lowest_of_the_charges_tried_at_fermi_levels": "above 1.43 eV and below 2.57 eV", "formation_energy_in_r2scan_ev": 6.78, "correction_included_in_hse06_ev": 0.22, "bonds_of_the_added_Mn": "O at 1.88, O at 1.91, O at 1.93, O at 2.12, O at 2.19, O at 2.29 Å", "atoms_with_most_spin": [{"atom": "Mn110", "spin": 3.77}], "unpaired_electrons_tried_in_either_method": [0, 2, 4], "starts": {"HSE06": 1, "r²SCAN": 13}, "largest_force_ev_per_angstrom": 0.03, "relaxed_positions_of_atoms_that_moved_over_0.15_angstrom": {"O45": [4.58, 10.18, 5.04], "O62": [6.55, 6.25, 5.37], "O71": [6.91, 8.95, 5.16], "O82": [5.57, 6.35, 8.09], "O83": [6.48, 9.96, 2.85], "Zr94": [5.7, 4.97, 6.7], "Mn110": [5.29, 8.04, 5.42]}}, {"charge": "−2", "unpaired_electrons": 5, "carriers": "on or beside the defect", "lowest_of_the_charges_tried_at_fermi_levels": "above 2.57 eV", "formation_energy_in_r2scan_ev": 9.03, "correction_included_in_hse06_ev": 0.66, "bonds_of_the_added_Mn": "O at 2.10, O at 2.15, O at 2.15, O at 2.18, O at 2.18, O at 2.39 Å", "atoms_with_most_spin": [{"atom": "Mn110", "spin": 4.63}], "unpaired_electrons_tried_in_either_method": [1, 3, 5], "starts": {"HSE06": 1, "r²SCAN": 12}, "largest_force_ev_per_angstrom": 0.031, "relaxed_positions_of_atoms_that_moved_over_0.15_angstrom": {"O37": [8.02, 11.08, 4.23], "O38": [4.15, 8.16, 3.5], "O62": [6.64, 6.18, 5.34], "O71": [7.12, 9.09, 5.26], "O82": [5.6, 6.3, 8.07], "Mn110": [5.33, 7.89, 5.31]}}]}